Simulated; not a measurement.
{"formula": "Cs6I5", "space_group": "C2/m", "property": "orbital make-up of the electronic states", "method": {"name": "r²SCAN+rVV10, with Löwdin's projections of the states", "program": "our DFT code", "known_error": "In our tests on 61 crystals, our DFT code and VASP agreed within 0.05 eV on a centre and 1 point on a share nine times in ten, but another choice of orbitals often changes a share by 10 to 60% of itself, and typically moves a centre by 0.1 eV, or by 0.3 for an early metal's d and 0.7 for a metal's p."}, "notes": ["Our DFT code projects the states on free atoms' orbitals, made orthogonal by Löwdin's method, and our own script averages over energy, so counts and shares are approximate.", "A shell's centre is the mean energy of the middle 80% of its filled states, over all its element's atoms, and its marks are the means around their 10% and 90% points. Its count includes its share of the bonds, so a formally empty shell has one too.", "Energies are from the valence-band top, and states are counted down to −17 eV. A shell may have gaps between its marks, so its centre is a mean and needn't be a level. Weight in a distant band can pull a mark far out, and the centre too.", "The shares of the highest filled and the lowest empty state are means over any states that are degenerate with them. Those within 0.3 eV can differ, since a flatter band nearby can outweigh that state.", "The empty d shell of Cs isn't projected on, so the other atoms' shares take in part of that weight.", "These states are calculated without spin–orbit coupling, which would split Cs 5p and I 5p.", "The remaining notes are on the crystal's structure and ground state.", "r²SCAN+rVV10 can choose the wrong magnetic order, or give one to a crystal that really has none."], "caution": "Some of these results are doubtful; see the notes after them.", "structure": {"cell": {"a": 9.386, "b": 16.24, "c": 9.382, "beta": 109.55}, "sites": [["Cs", "4i", 0.2545, 0, 0.7501], ["Cs", "8j", 0.2457, 0.336, 0.7461], ["I", "2a", 0, 0, 0], ["I", "4g", 0, 0.3299, 0], ["I", "4h", 0, 0.1658, 0.5]], "relaxed_in": "r²SCAN+rVV10", "starting_structure": "a calculated one from the Alexandria database"}, "values": {"filled_shells": {"Cs 5p": {"electrons_per_atom": 6.0, "centre_eV": -10.67, "lower_mark_eV": -10.8, "upper_mark_eV": -10.6}, "I 5p": {"electrons_per_atom": 5.8, "centre_eV": -4.13, "lower_mark_eV": -4.4, "upper_mark_eV": -3.9}}, "shares_within_0.3_eV_of_the_valence_band_top_percent": {"I 5p": 5, "the rest": 95}, "shares_within_0.3_eV_of_the_conduction_band_bottom_percent": {"I 5p": 5, "the rest": 95}, "shares_of_the_highest_filled_state_percent": {"I 5p": 7, "the rest": 93}, "shares_of_the_lowest_empty_state_percent": {"I 5p": 4, "the rest": 96}}, "ground_state": {"method": "r²SCAN+rVV10", "program": "our DFT code", "energy_above_hull_meV_per_atom": 55, "magnetic_order": "antiferromagnetic"}, "notes_on_the_results": {"notes": ["The highest energy at which Cs 5p holds most of the states is −10.53 eV, and the next band begins 5.95 eV above that.", "The rest of the states lies in shells that aren't named, such as most elements' outer s, or in no orbital, as between the atoms. At the valence-band top and conduction-band bottom it is so large that the named shells are a poor description. Most metals' empty p shells aren't projected on, so their neighbours' counts and shares take in part of that weight.", "The remaining notes are on the crystal's structure and ground state.", "Each spin is spread over several atoms or lies between them. The spin density's absolute value adds up to 0.95 μB per formula unit, and the moments within atomic spheres, without their signs, to 0.11. The state that counts as parallel spins has a net moment of 1.00 μB per formula unit."]}, "run_times": {"this_property": ["Our DFT code, r²SCAN+rVV10 single point with density of states (22 atoms, 36 k-points, 150-point k-mesh for the density of states, spin-polarised): 6.3 min on 16 vCPUs (Intel Xeon)."]}}